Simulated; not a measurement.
{"formula": "Sr2LaTaO6", "space_group": "C2/m", "property": "band gap under pressure", "method": {"name": "r²SCAN, from cells of slightly less and more volume with the shape and atoms relaxed, at 0 K", "program": "dft", "known_error": "In our tests of r²SCAN on nine mostly stiff crystals without moments, the gap's dE/d ln V was on average 1.0 eV from the measured one and its dE/dP 7 meV per GPa, though a soft crystal's error per GPa can be many times that."}, "notes": ["The slopes leave out spin–orbit coupling, which can change them.", "The remaining notes are on the crystal's structure and ground state.", "In a wide-gap oxide of Ti, V, Nb, Ta, Mo or W, the gap in r²SCAN is typically 0 to 15% below the measured edge of absorption, by our tests."], "caution": "Some of these results are doubtful; see the notes after them.", "values": {"gap_slope_with_pressure_meV_per_GPa": 10.0, "gap_slope_with_log_volume_eV": -1.32, "least_direct_gap_slope_with_log_volume_eV": null, "hydrostatic_bulk_modulus_GPa": 133}, "structure": {"cell": {"a": 10.2, "b": 5.972, "c": 6.017, "beta": 124.05}, "sites": [["Sr", "4i", 0.2455, 0, 0.7243], ["La", "2a", 0, 0, 0], ["Ta", "2d", 0, 0.5, 0.5], ["O", "4i", 0.278, 0, 0.1702], ["O", "8j", 0.0625, 0.2662, 0.3388]], "relaxed_in": "r²SCAN", "starting_structure": "a calculated one from the Alexandria database"}, "ground_state": {"method": "r²SCAN", "program": "dft", "energy_above_hull_meV_per_atom": 22, "band_gap_eV": 4.15, "band_gap_with_spin_orbit_eV": 4.12, "magnetic_order": "none"}, "notes_on_the_results": {"notes": ["With 2% less and more volume (steps of 0.02 in ln V), and the shape and atoms relaxed, the pressure changes by +2.77 and −2.55 GPa, which is a bulk modulus of 133 GPa. Each 1% of volume changes a by 0.36%, b by 0.41% and c by 0.22%, and the angles too.", "The r²SCAN gap changes by +25 meV when squeezed and by −28 meV when stretched, so dE/d ln V is −1.32 eV and dE/dP is 10.0 meV per GPa.", "The least direct gap changes by +29 meV when squeezed and by −41 meV when stretched. Those make no single slope. The squeezed side alone gives a dE/d ln V of −1.47 eV and the stretched side −2.07, and neither counts as a result.", "The remaining notes are on the crystal's structure and ground state.", "Another structure of this formula, one built by analogy with a form of Sr₂NdTaO₆, in space group P2_1/c, lies 16 meV per atom below the crystal."]}, "run_times": {"this_property": ["r²SCAN relaxation in a fixed cell, 7 runs (10 atoms, 288 k-points): from 9 s (2 steps) to 16 s (4 steps) on 16 vCPUs (AMD EPYC), summing to 85 s.", "r²SCAN single point with band energies, 3 runs (10 atoms, 4×4×4 k-mesh, bands at 73 k-points): 10 to 11 s each on 4 vCPUs (AMD EPYC), summing to 31 s.", "Together these used 25 vCPU-minutes."]}}